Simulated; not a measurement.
{"formula": "BiSbF8", "space_group": "P2_1/m", "property": "band gap under pressure", "method": {"name": "r²SCAN+rVV10, from cells of slightly less and more volume with the shape and atoms relaxed, at 0 K", "program": "dft", "known_error": "In our tests of r²SCAN on nine mostly stiff crystals without moments, the gap's dE/d ln V was on average 1.0 eV from the measured one and its dE/dP 7 meV per GPa, though a soft crystal's error per GPa can be many times that."}, "notes": ["Its molecules, chains or layers are only weakly bound to one another, so the modulus, and any slope per GPa, is rough.", "The slopes leave out spin–orbit coupling, which can change them.", "The remaining notes are on the crystal's structure and ground state.", "Without spin–orbit coupling, the gap in r²SCAN+rVV10 of a compound of Pb, Bi or Po can be far wider than the real one, as it is in PbTe and Bi₂Te₃.", "With spin–orbit coupling a gap in r²SCAN+rVV10 is usually too narrow, so it needn't be nearer the real one than the gap without."], "caution": "Some of these results are doubtful; see the notes after them.", "values": {"gap_slope_with_pressure_meV_per_GPa": -23.2, "gap_slope_with_log_volume_eV": 0.85, "least_direct_gap_slope_with_log_volume_eV": 0.6, "hydrostatic_bulk_modulus_GPa": 36.4}, "structure": {"cell": {"a": 6.265, "b": 6.631, "c": 7.128, "beta": 105.08}, "sites": [["Bi", "2e", 0.0764, 0.25, 0.4198], ["Sb", "2e", 0.6902, 0.25, 0.8118], ["F", "2e", -0.0454, 0.25, 0.7208], ["F", "2e", 0.446, 0.25, -0.0863], ["F", "2e", 0.506, 0.25, 0.5545], ["F", "2e", 0.8831, 0.25, 0.0679], ["F", "4f", 0.1954, 0.5309, 0.6088], ["F", "4f", 0.2868, 0.4659, 0.1986]], "relaxed_in": "r²SCAN+rVV10", "starting_structure": "a guess, made by putting other elements into another crystal's structure, and relaxing or resizing it with learned potentials"}, "ground_state": {"method": "r²SCAN+rVV10", "program": "dft", "energy_above_hull_meV_per_atom": 0, "band_gap_eV": 4.26, "band_gap_with_spin_orbit_eV": 4.05, "magnetic_order": "none"}, "notes_on_the_results": {"notes": ["With 2% less and more volume (steps of 0.02 in ln V), and the shape and atoms relaxed, the pressure changes by +0.79 and −0.67 GPa, which is a bulk modulus of 36.4 GPa. Each 1% of volume changes a by 0.52%, b by 0.33% and c by 0.17%, and the angles too.", "The r²SCAN+rVV10 gap changes by −16 meV when squeezed and by +18 meV when stretched, so dE/d ln V is 0.85 eV and dE/dP is −23.2 meV per GPa.", "The least direct gap changes by −11 meV when squeezed and by +13 meV when stretched, so its dE/d ln V is 0.60 eV and its dE/dP is −16.6 meV per GPa.", "A slope of under 1 eV in the volume is within the method's error, so even its sign is unsure.", "The remaining notes are on the crystal's structure and ground state.", "The crystal's relaxation moved far from the starting structure.", "An estimate puts this formula's other structure higher. It rests on a stored DFT result in the DFT code's r²SCAN+D4, shifted by a fit to the scale of the DFT code's r²SCAN+rVV10. Only the shift depends on a structure that a learned potential relaxed."]}, "run_times": {"this_property": ["r²SCAN+rVV10 relaxation in a fixed cell, 9 runs (20 atoms, 150 k-points): from 15 s (1 step) to 28 s (6 steps) on 16 vCPUs (AMD EPYC), summing to 3.1 min.", "r²SCAN+rVV10 single point with band energies, 3 runs (20 atoms, 36 k-points, bands at 60 k-points): 8 to 9 s each on 16 vCPUs (AMD EPYC), summing to 26 s.", "Together these used 57 vCPU-minutes."]}}